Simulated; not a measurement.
{"formula": "CaSc3Al8", "space_group": "P3m1", "property": "optical response and colour of a metal", "method": {"name": "r²SCAN", "program": "dft", "known_error": "In our tests on 21 metals, its reflectance near 633 nm missed the measured one by 4 percentage points in the median, but by 19 to 28 in copper, TiN and AuAl₂, and in an earlier test by 38 in VN."}, "notes": ["The spectrum is that of independent particles, without local fields or spin–orbit coupling. The free electrons' damping isn't calculated, but taken as 0.1 eV. The transitions between bands are smeared by 0.1 eV, and their lifetimes, which would smooth peaks and dips, are left out.", "A reflectance is a flat surface's at normal incidence, and the colour is that of its mirror reflection in daylight. They and ε are means over polarisations. The film is free-standing and has that mean ε, and the sunlight is AM1.5G. The sphere is far smaller than the wavelength, and a value for a range is a mean over photon energy. The dip is the lowest clear local minimum from 390 to 750 nm, and its place is only rough.", "The lowest plasmon is taken as the first energy at which ε₁ rises through zero with an ε₂ under 2, or under 5 if that zero is sharp. The strongest peak of energy loss can lie far higher. Over 8 eV ε₁ often grazes zero, so the plasmon can be many eV wide, and another zero could have counted. Its energy hasn't been tested against measurement."], "caution": "The crystal's structure or ground state is in some doubt; see the notes after the results.", "values": {"unscreened_plasma_energy_of_free_electrons_eV": 3.9, "least_unscreened_plasma_energy_over_polarisations_eV": 3.74, "polarisation_of_plasmon_and_onset": "along c", "lowest_plasmon_eV": 14.6, "interband_onset_eV": null, "reflectance_percent": {"450 nm": 54, "550 nm": 57, "633 nm": 58, "650 nm": 58}, "permittivity_at_633_nm": {"ε1": -0.79, "ε2": 25}, "dip_in_reflectance": {"wavelength_nm": 440, "reflectance_percent": 54}, "interband_ε2": {"0.5 eV": 89, "0.75 eV": 46, "1 eV": 32, "1.25 eV": 22, "1.5 eV": 23, "2 eV": 24, "3 eV": 19, "5 eV": 8.1}, "plasmonic_quality_−ε1/ε2_at_633_nm": 0.03, "colour_CIELAB": {"L*": 80, "a*": 0, "b*": 2, "C*": 2}, "sunlight_absorbed_by_an_opaque_piece_percent": 39, "daylight_through_a_10_nm_film_percent": 19, "width_of_hyperbolic_range_eV": 0.0, "absorption_of_a_small_sphere_in_water_um2_per_um3": {"400 to 700 nm": 13, "700 to 1350 nm": 5.2}, "mean_interband_ε2_from_800_to_2500_nm": 38}, "structure": {"cell": {"a": 5.391, "c": 8.92}, "sites": [["Ca", "1a", 0, 0, 0], ["Sc", "1a", 0, 0, 0.369], ["Sc", "1b", "1/3", "2/3", 0.5006], ["Sc", "1b", "1/3", "2/3", 0.8615], ["Al", "1c", "2/3", "1/3", 0.4347], ["Al", "1c", "2/3", "1/3", 0.9333], ["Al", "3d", 0.4962, 0.5038, 0.191], ["Al", "3d", 0.8366, 0.1634, 0.6779]], "relaxed_in": "r²SCAN", "starting_structure": "a calculated one from the Alexandria database"}, "ground_state": {"method": "r²SCAN", "program": "dft", "energy_above_hull_meV_per_atom": 37, "magnetic_order": "none"}, "notes_on_the_results": {"notes": ["The free electrons' plasma energy is 3.90 eV (3.7 across c and 4.2 along c). The plasmon is given for light polarised along c, where the crystal conducts best. With the transitions between bands, the lowest plasmon lies at 14.60 eV, where that polarisation's ε₁ rises through zero and ε₂, with the free electrons' part, is 0.09.", "For light polarised along c, the ε₂ of the transitions between bands is already over 1 at 0.3 eV, the lowest energy that is looked at, so no onset is given. A clear window, in which it stays under 1 just above the plasmon, is looked for only where the plasmon lies under 5 eV.", "At 633 nm, depending on the polarisation, it reflects 59% across c and 55% along c, a contrast of 5 points by the unrounded values.", "The absorption of a small sphere of it in water has no strong, clear peak between 0.5 and 5 eV, but rises to 62 μm² per μm³ by 5 eV. The sphere's plasmon needs ε₁ near −3.5 and a small ε₂.", "From 1.26 eV to 1.94 eV, ε₁ is negative for one polarisation and positive for another. But to count as hyperbolic it has to be larger in size than ε₂ in both, and no such range is 0.05 eV wide. Within that stretch it comes nearest at 1.52 eV, where ε is 7.6 + 25i across c and −10 + 21i along c.", "The remaining notes are on the crystal's structure and ground state.", "Another structure of this formula, one from Alexandria in space group R3m, lies 9 meV per atom below the crystal."]}, "run_times": {"this_property": ["r²SCAN single point with independent-particle optics (12 atoms, 320 k-points, 122 bands, k·p interpolation between the k-points): 73 s on 4 vCPUs (AMD EPYC)."]}}